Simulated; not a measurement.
{"formula": "Ni2Si", "space_group": "Pnma", "property": "the elastic constants, and the bulk, shear and Young's moduli, in a hybrid", "method": {"name": "small strains in a hybrid, starting from the crystal as relaxed in B3LYP", "program": "dft", "run_in": "B3LYP", "in_general": "The crystal is strained slightly along each independent direction, in the hybrid that relaxed it and its own magnetic order. Each cell's atoms are relaxed on a coarse k-mesh, and r²SCAN's change of stress on a fine one corrects for that, except in a magnetic or correlated insulator, or where a strain nearly closes r²SCAN's gap. The moduli are Hill's means at 0 K. The DFT code relaxes the crystal and each strained cell's atoms, and gives the stresses. Our own scripts combine them and fit the constants."}, "caution": "Some of these results are doubtful; see the notes after them.", "values": {"bulk_modulus_in_GPa": null, "shear_modulus_in_GPa": null, "Young's_modulus_in_GPa": null}, "structure": {"cell": {"a": 5.384, "b": 3.63, "c": 6.931}, "sites": [["Ni", "4c", 0.0357, 0.25, 0.1818], ["Ni", "4c", 0.1532, 0.25, 0.5626], ["Si", "4c", 0.237, 0.25, 0.8795]], "relaxed_in": "B3LYP", "starting_structure": "a measured one from the Crystallography Open Database"}, "notes_on_the_results": {"notes": ["There are no reliable elastic constants in B3LYP. The stiffness against some strain depends too strongly on the k-mesh. With 108 k-points on the coarse mesh in place of 90, the bulk and shear moduli are 134 and 37.3 GPa, and single strains' stiffnesses move by up to 89%.", "A linear fit to the stresses all the same gives, in GPa, C₁₁ = 160, C₁₂ = 151, C₁₃ = 156, C₂₂ = 289, C₂₃ = 142, C₃₃ = 300, C₄₄ = 57.1, C₅₅ = 70.6, C₆₆ = 100 (atoms relaxed under strains of about 2%, x along a and y in the plane of a and b). Hill's mean of those gives a bulk modulus of 171 GPa and a shear modulus of 57.1 GPa. These numbers may be far off, and don't count as results."]}, "run_times": {"this_calculation": ["r²SCAN relaxation in a fixed cell for the elastic constants, 7 runs (12 atoms, 1,584 k-points, 5 steps): 2.8 to 6.8 min each on 16 vCPUs, summing to 29 min.", "B3LYP relaxation in a fixed cell for the elastic constants, 6 runs (12 atoms, 90 k-points): from 3.9 min (6 steps) to 5.0 min (5 steps) on 16 vCPUs, summing to 28 min.", "r²SCAN single point for the elastic constants, 12 runs (12 atoms): from 7 s (90 k-points) to 11 s (108 k-points) on 4 vCPUs (AMD EPYC), summing to 1.8 min.", "r²SCAN single point for the elastic constants, 6 runs (12 atoms, 1,584 k-points): 27 to 63 s each on 16 vCPUs, summing to 3.9 min.", "B3LYP single point for the elastic constants, 6 runs (12 atoms, 108 k-points): 62 s to 1.9 min each on 16 vCPUs, summing to 8.1 min.", "Together these used 18 vCPU-hours."]}}